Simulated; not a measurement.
{"formula": "FeRh5Pt6", "space_group": "Immm", "property": "magnetic ground state among collinear orders", "method": {"name": "r²SCAN", "program": "dft", "known_error": "On metals of V to Ni other than oxides and halides in our tests, it told rightly whether a magnet has a net moment or is an antiferromagnet in 82 of 96, made strong magnets' net moments 14% too large on average, and gave moments to 13 of 22 that have no magnetic order. Its competing phases and elements may have used any of our builds. Put on one zero, their energies agreed within 0.13 meV per atom in nine of ten, but about one magnetic run in fifty ended in another state."}, "notes": ["The moments are spins alone, and a site's is that within a sphere whose radius is about 0.4 of its atom's shortest bond.", "A label such as Rh1 counts that element's sites, in the structure's order.", "The values with spin–orbit coupling rest on a further run, with no atom moved and the spins started along c. All the others leave it out.", "r²SCAN puts the magnetic metals Cr, Fe and Co too low in energy beside many of their compounds, so one that has been made can seem unstable, most of all where that element is among its competing phases.", "Plain r²SCAN's moments in the antiferromagnetic metals that we tested were about right where the measured ones are large, but 1 to 2 μB too high where those are about 2 μB or less. Plain r²SCAN also gives moments, small or large, to many metals that have no magnetic order."], "caution": "Some of these results are doubtful; see the notes after them.", "values": {"magnetic_order": "antiferromagnetic", "kind_of_order_is_decided_in_this_method": true, "net_moment_μB_per_formula_unit": 0.0, "site_moments_μB": {"Fe": [3.49, -3.49], "Rh1": [0.59, -0.59], "Rh2": [0.26, -0.26], "Rh3": [0.55, -0.55], "Pt1": [0.08, -0.08], "Pt2": [0.05, -0.05]}, "with_spin_orbit": {"sizes_of_spin_moments_μB": {"Fe": 3.47, "Rh": {"from": 0.17, "to": 0.5}}}, "without_it_on_the_same_k_points": {"sizes_of_spin_moments_μB": {"Fe": 3.49, "Rh": {"from": 0.22, "to": 0.58}}}, "list_of_orders": [{"order": "the ground state's order (spins opposed in none of the Fe–Fe pairs at 3.85 Å and all at 7.24 Å)", "energy_meV_per_magnetic_atom": -16.6}, {"order": "parallel spins", "energy_meV_per_magnetic_atom": 0}, {"order": "spins opposed in none of the Fe–Fe pairs at 3.85 Å and half at 7.24 Å", "energy_meV_per_magnetic_atom": 20}, {"order": "parallel spins on Fe with Rh1 opposed", "energy_meV_per_magnetic_atom": 45}, {"order": "spins opposed in all of the Fe–Fe pairs at 3.85 Å and half at 7.24 Å", "energy_meV_per_magnetic_atom": 90}]}, "structure": {"cell": {"a": 3.857, "b": 7.766, "c": 11.574}, "sites": [["Fe", "2a", 0, 0, 0], ["Rh", "2d", 0.5, 0, 0.5], ["Rh", "4i", 0, 0, 0.3365], ["Rh", "4j", 0.5, 0, 0.1635], ["Pt", "4h", 0, 0.2543, 0.5], ["Pt", "8l", 0, 0.2467, 0.1666]], "relaxed_in": "r²SCAN", "starting_structure": "a calculated one from the Alexandria database"}, "ground_state": {"method": "r²SCAN", "program": "dft", "energy_above_hull_meV_per_atom": 23}, "notes_on_the_results": {"notes": ["By their coarse meshes of k-points, the list's energies can be several meV off.", "Spins are parallel out to 3.86 Å, and opposed in all of the Fe–Fe pairs at 7.23 Å and in none at 7.71 Å. The spins form alternating (001) layers, 5.8 Å apart.", "This is the lowest state found from six collinear starts. The list's distances and energies, per Fe, are from rougher runs with fewer k-points, on the structure relaxed from parallel spins. With the two compared states relaxed and with the full k-points, this state lies 24 meV per Fe below parallel spins. The list leaves out the state without moments, which lies at +1917."]}}